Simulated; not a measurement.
{"formula": "Na2BaSnTe4", "space_group": "I-42m", "property": "Bader charges", "method": {"name": "r²SCAN+rVV10, with Bader's analysis of the density", "program": "our DFT code", "known_error": "In our tests on over 100 crystals, our DFT code's and VASP's mean charges of an element differed by 0.01 e in the median, and by about 0.3 e at most, in perchlorates, where our DFT code's match a calculation with all the electrons."}, "notes": ["A Bader charge is not an oxidation state: in a salt it's usually smaller, and in an alloy it also counts how the atoms share the space.", "Our own script averages the atoms' charges, and gives any maximum of the density on a bond between two like atoms of a non-metal or metalloid to those atoms.", "The values leave out spin–orbit coupling.", "The remaining notes are on the crystal's structure and ground state.", "Without spin–orbit coupling, a narrow gap in r²SCAN+rVV10 of a compound of Sb, Te, Hg or Tl can be too wide as well as too narrow."], "structure": {"cell": {"a": 7.946, "c": 8.451}, "sites": [["Na", "4c", 0, 0.5, 0], ["Ba", "2a", 0, 0, 0], ["Sn", "2b", 0, 0, 0.5], ["Te", "8i", 0.205, 0.205, 0.3189]], "relaxed_in": "r²SCAN+rVV10", "starting_structure": "a calculated one, made by putting other elements into a structure from the Materials Project or the Crystallography Open Database and relaxing it with the learned potential PET-OMat"}, "values": {"mean_charges_e": {"Na": 0.85, "Ba": 1.4, "Sn": 0.77, "Te": -0.97}, "mean_basin_volumes_Å3": {"Na": 11.0, "Ba": 28.6, "Sn": 23.6, "Te": 48.1}}, "ground_state": {"method": "r²SCAN+rVV10", "program": "our DFT code", "energy_above_hull_meV_per_atom": 0, "magnetic_order": "none"}, "run_times": {"this_property": ["Our DFT code, r²SCAN+rVV10 single point with Bader charges (8 atoms, 192 k-points): 31 s on 4 vCPUs (Intel Xeon)."]}}